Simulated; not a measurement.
{"material": "amorphous Si₈₀Na₁₅Zn₅ oxide", "nominal_atomic_percent": {"Na": 5.5, "O": 63.3, "Si": 29.36, "Zn": 1.83}, "how_its_cells_were_made": "The learned potential PET-MAD-S 1.6 cooled 6 melts of about 101 atoms (starting temperature 4100 to 4500 K) at 90 to 99 K/ps, with its pressure corrected to DFT's, to 45% of their starting temperature, and then to 300 K in a few ps. VASP, in r²SCAN+rVV10 without spin, then relaxed each glass's atoms and volume at 0 K. Springs kept the hot anions from pairing. So fast a quench leaves more disorder than a real glass has, and the composition may really crystallise or unmix.", "cell": "Number 2 of 6. One cell's values scatter about the glass's.", "atoms_in_the_cell": {"Na": 6, "O": 65, "Si": 30, "Zn": 2}, "structure": {"method": "A learned potential's quench, last relaxed in r²SCAN+rVV10 by our DFT code.", "cubic_cell_side_angstrom": 11.231, "positions_angstrom": {"Na": [[10.09, 2.11, 0.8], [3.07, 8.22, 4.92], [10.0, 3.0, 4.8], [3.97, 1.98, 8.19], [0.62, 10.96, 9.91], [0.32, 1.73, 7.88]], "O": [[8.54, 10.46, 0.12], [2.47, 8.43, 11.03], [6.36, 9.77, 2.44], [9.02, 3.9, 10.41], [7.44, 7.19, 4.48], [1.77, 3.93, 8.99], [4.66, 4.42, 0.03], [7.32, 8.36, 10.28], [6.72, 6.6, 7.01], [10.76, 3.56, 6.86], [10.12, 0.1, 8.57], [5.5, 5.71, 2.71], [0.32, 1.97, 10.2], [1.96, 9.09, 8.46], [9.54, 8.43, 1.72], [3.04, 3.57, 5.21], [7.4, 9.09, 6.28], [2.54, 2.89, 0.05], [8.49, 4.49, 7.88], [10.76, 1.75, 3.14], [4.68, 2.16, 1.42], [6.53, 3.82, 9.49], [10.63, 5.36, 8.93], [5.63, 6.38, 9.76], [8.3, 0.34, 6.64], [6.95, 6.07, 0.54], [6.78, 1.09, 2.72], [1.17, 10.34, 6.32], [5.32, 8.15, 0.69], [8.19, 10.59, 4.19], [9.79, 6.32, 0.01], [7.5, 10.7, 8.93], [3.31, 4.25, 2.24], [10.75, 8.92, 10.98], [9.89, 9.54, 5.91], [0.97, 5.4, 4.87], [0.15, 10.38, 3.93], [6.0, 10.52, 11.1], [0.32, 4.37, 11.18], [0.71, 7.08, 1.28], [3.41, 5.97, 4.29], [5.47, 3.51, 6.43], [4.18, 4.57, 8.68], [3.29, 10.5, 4.11], [2.1, 8.98, 2.39], [10.01, 6.57, 4.07], [2.46, 6.55, 9.26], [10.63, 10.99, 1.48], [8.22, 5.56, 2.62], [2.28, 0.51, 8.31], [6.8, 3.6, 1.81], [8.17, 1.97, 8.73], [5.26, 2.87, 3.88], [5.73, 10.91, 4.77], [3.27, 6.78, 1.77], [1.75, 0.4, 2.31], [10.36, 6.23, 6.61], [2.59, 5.56, 6.88], [5.09, 8.0, 5.73], [0.67, 8.02, 5.22], [4.02, 10.45, 1.52], [4.07, 1.37, 5.75], [4.36, 8.48, 9.12], [8.32, 4.72, 5.1], [3.72, 10.2, 6.63]], "Si": [[5.4, 9.72, 1.13], [4.22, 11.04, 5.34], [5.9, 2.42, 2.47], [8.08, 3.5, 9.13], [10.25, 5.0, 10.44], [3.88, 5.67, 2.75], [8.49, 5.99, 4.15], [6.76, 10.91, 3.53], [1.21, 3.22, 10.39], [4.53, 2.88, 5.32], [11.12, 6.56, 5.23], [8.65, 0.46, 8.25], [10.52, 7.56, 0.7], [6.3, 7.29, 10.94], [10.12, 4.84, 7.47], [5.3, 4.79, 9.82], [7.35, 10.0, 10.34], [6.83, 5.23, 1.91], [2.31, 10.4, 7.5], [2.84, 8.14, 9.46], [2.79, 10.45, 2.56], [0.17, 0.36, 2.83], [2.15, 7.82, 1.26], [6.67, 7.71, 5.79], [2.67, 5.17, 8.46], [0.15, 9.59, 5.34], [8.43, 10.2, 5.77], [3.76, 3.4, 0.93], [2.49, 5.07, 5.33], [9.81, 9.79, 0.82]], "Zn": [[6.94, 4.73, 6.45], [5.15, 7.63, 7.71]]}}, "density": {"method": "The volume that VASP's r²SCAN+rVV10 gave after the learned potential's quench.", "known_error": "It was 4% from the measured density (root mean square) in 45 oxide glasses and dense films.", "g_per_cm3": 2.52}, "thermal_conductivity": {"method": "Calculated by the harmonic theory of Allen and Feldman, in r²SCAN+rVV10 without spin, by our plane-wave PAW DFT code. That relaxed the cell's atoms again at its volume, to 0.003 eV/Å, and found its force constants by perturbation theory, at 500 eV and Γ. They were interpolated to 4×4×4 wavevectors, with the long-ranged forces of the Born charges. A mode's diffusivity sums its couplings to the others by the heat flux, and we gave that sum's delta function a Gaussian's standard deviation of 1.4 meV, which is four spacings of the lower half of the modes. The modes have Bose–Einstein statistics, and the structure is frozen at every temperature. Anharmonicity, the long free paths of sound waves, any electrons' heat and a film's interfaces are left out.", "known_error": "It usually reads low, and it failed its check on films. For about 55 bulk oxide glasses at room temperature, it gave a median 0.8 of the measured value, and 0.65 to 1.1 for eight in ten. About a quarter of those were measured as diffusivities, which we multiplied by our own heat capacities. For 19 oxide and nitride films the median was 0.8 too, but that range was 0.5 to 1.6, and it predicted the changes between one laboratory's films no better than assuming none. In–Zn and In–Ga–Zn oxides read 0.45 to 0.75, and no oxide of Hf or Zr could be checked. Other temperatures are nearly unchecked, and the cold values can be much lower still, as Si₃N₄'s was at 100 K.", "at_300_k_w_per_m_k": 0.883, "along_x_y_and_z_at_300_k_w_per_m_k": [0.923, 0.893, 0.833], "by_temperature_w_per_m_k": {"100 K": 0.451, "150 K": 0.621, "200 K": 0.738, "250 K": 0.821, "300 K": 0.883, "400 K": 0.969, "500 K": 1.02, "600 K": 1.06}}, "dielectric_response": {"method": "Perturbation theory in r²SCAN+rVV10 by our DFT code, on a shifted 2×2×2 mesh, with the ions' part from the harmonic modes at Γ. One soft mode can dominate that part in a cell.", "known_error": "These weren't themselves checked against measurements. In 356 oxide cells both constants were a median 2% above those of a method in VASP, whose static constant erred by about 25% against measured oxides. That one was 1.6 to 1.8 times too high for five of nine films with much La or Zr, and only 0.4 to 0.6 of the four highest measured constants, those of Nb₂O₅, SrTa₂O₆, LaLuO₃ and a bismuth borate.", "electronic_dielectric_constant": 2.3, "static_dielectric_constant": 5.1, "mean_born_charges_e": {"Na": 1.1, "O": -1.62, "Si": 3.16, "Zn": 1.87}}, "run_times": ["r²SCAN+rVV10 relaxation, perturbation theory with a field and Allen–Feldman sums in our DFT code (103 atoms): 446 s on 16 vCPUs (AMD EPYC)."]}